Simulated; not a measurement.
{"subject": "A step of wet etching: the Si–O bond of Si(OSiH₃)(OH)₂–OSiH₃, attacked in water by HF, with no further water molecules", "context": "The cluster is a free molecule that stands for one site of SiO₂, with no lattice to hold it. The etchant is met in dilute HF. Clusters and etchants are crossed systematically, so this needn't be a workable etch, and one step's rate isn't a film's etch rate.", "cluster_smiles": "O[Si:1](O)(O[SiH3])[O:2][SiH3]", "etchant_smiles": "[FH:3]", "numbered_atoms": "1 is the centre, 2 leaves it, and 3 or an atom like it attacks. Protons on N, O, S and halogens are free to move, so the names are of the starting forms.", "total_charge": 0, "method": {"search": "A learned potential (OrbMol-v2), with a correction for the solvent that we fitted to DFT, searched at random for the complexes, intermediates and saddles, with protons passing directly or by way of the other molecules. It kept only paths on which the named etchant breaks the named bond, though a water may bind the centre too, and which leave the cluster's other bonds whole. So an attack by another of the molecules, on another bond or on a capping group may be faster. Most of that search ran on a quicker network that we taught to copy the potential, which then refined the lowest. All structures are closed shells, so no path by way of radicals, or of the solid's own electrons and holes, was searched.", "structures_and_vibrations": "B3LYP-D4 in PySCF, in a C-PCM continuum of water with SMD's radii (but at least 2 Å for metals), then converged the lowest candidates, followed each saddle downhill to both its ends by relaxations in short steps, and gave the vibrations, by differences of its forces. Its basis is def2-SVP on H to F, and def2-TZVP on heavier atoms without the main groups' f functions, with diffuse functions on N, chalcogens and halogens. Every structure, vibration and energy here is from DFT or beyond. ", "energies": "Final energies are single points by PySCF, in the def2-TZVPD basis with density fitting, in SMD's continuum of water at 25 °C, with SMD18's radii for Br and I and at least 2 Å for each metal. Elements past Kr have def2's scalar-relativistic core potentials, and there is no other relativity, no spin–orbit coupling and no counterpoise correction. The second continuum is C-PCM, with 1.2 times the van der Waals radii (1.32 Å for H, and at least 2.4 Å for metals) and no surface tensions. The values in a vacuum are on the same structures. There most ions with two or more negative charges don't bind their last electrons, which only the basis holds in. CCSD(T) is a composite estimate of its basis limit in a vacuum, with ωB97M-V's solvation energy added: Hartree–Fock in quadruple zeta, MP2's correlation extrapolated from triple and quadruple zeta (both by PySCF), and Psi4's DLPNO-CCSD(T) less its local MP2 in triple zeta, with its normal cut-offs, but for a tight one on pairs and looser ones on triples. The bases are jun-cc-pV(n+d)Z for H, B to F and Al to Cl, cc-pwCVnZ for the d block, and aug-cc-pwCVnZ less its highest diffuse shell for the heavier p block, with core potentials from Cu on. The d block's outer cores and the heavier p block's d shells are correlated, and other cores are frozen. On 14 small reactions of ours, the local approximation was 0.014 eV (0.6% of their mean size) from canonical CCSD(T) on average, and at most 0.04 eV (3%), and bound every complex a little too weakly.", "charges_and_bond_orders": "Charges, Wiberg's bond orders (both in intrinsic atomic orbitals) and frontier levels are ωB97M-V's in SMD. Atoms are numbered by their lines in that point's own structure, and angles are in degrees.", "free_energies": "A free energy adds to each method's energy the zero-point and thermal terms of a rigid rotor and harmonic oscillator, with Grimme's free-rotor entropy for soft modes, at 1 mol/L. Each state is the lowest arrangement that was found for it, with no symmetry number or entropy of conformers, so values are for one bond. Changes of conformer and of hydrogen bonds, the moves of protons away from an intermediate's centre or within the reactants' and products' complexes, and a metal's uptake of water are all taken to be fast.", "barriers_and_rates": "The barrier is the largest rise in free energy along the path, from the separate reactants, their complex, or any intermediate that is reached before that rise's top. B3LYP-D4, with estimated thermal terms, judges which minima off the path are so reached. But where such a minimum seemed deep enough to raise the barrier, and its way in lay within about 30 kJ/mol of that top, ωB97M-V at 25 °C settles it for all methods. Every method's barrier is along the path that is lowest by ωB97M-V, which needn't be its own lowest. Rates are Eyring's, with no tunnelling or recrossing. The continuum is that of pure water at 25 °C at every temperature, which is a rough stand-in for a hot or concentrated bath, and its own entropy is counted in the energy. Bringing molecules together costs a gas's entropy here, so a barrier from the separate reactants probably grows too fast with temperature, by roughly 15 kJ/mol in 100 K, and these rates give no reliable activation energy."}, "known_errors": "These calculations missed their check against measurements, in every method. On 31 measured rates of molecules in water, ωB97M-V's barriers are 13 kJ/mol (17%) off on average, which is over a hundredfold in rate. It orders 49 of 53 clearly different pairs of molecules' rates rightly, but its differences are about as far off as the measured ones are large. Against 19 etch rates of Si, Ge and their compounds, each taken as one site's barrier, it's 27 kJ/mol (30%) off, and orders only 16 of 21 clear pairs rightly, so it doesn't predict selectivities. Its 22 activation energies are 30 kJ/mol (51%) too low on average. No molecule tested an oxidation, fluoride's attack on Si, or any bond of Si or Ge but Si–O, and nothing tested HfO₂, ZrO₂, a low-k film or any III–V compound but AlN. For Si–O bonds, ωB97M-V's barriers are 13 kJ/mol (19%) too high on average for four methylsiloxanes with H₃O⁺ and OH⁻, but 30 (30%) too low against six etch rates of silica. In our own tests, three new searches in place of the one, with an earlier and less thorough way of following them up, moved 102 barriers by 4 kJ/mol (6%) on average, 13 of them by over 10, and by at most 26. Converging and vibrating the structures again in a triple-zeta basis on every atom moved 21 smaller cases' barriers by 1.2 kJ/mol (1.4%) on average, and by at most 4. The forces leave out the grid's response. Adding it, on a finer grid, moved 34 structures' free energies by 0.3 kJ/mol on average (0.4% of a typical barrier), and by at most 3.", "separate_reactants": {"about": "The zero of every level is the cluster alone at 1 mol/L, and the etchant together with its waters at 1 mol/L, each in the continuum.", "cluster": {"centre": "Si2", "centre's_charge": 1.96, "centre's_neighbours": [{"atoms": "Si2–O6", "group": "O(Si), which leaves", "length_ang": 1.619, "bond_order": 0.73, "charge": -1.02, "hydrogen_bonds_accepted": 0}, {"atoms": "Si2–O1", "group": "OH", "length_ang": 1.633, "bond_order": 0.76, "charge": -0.91, "hydrogen_bonds_accepted": 0, "angle_from_the_leaving_atom": 105}, {"atoms": "Si2–O3", "group": "OH", "length_ang": 1.636, "bond_order": 0.75, "charge": -0.91, "hydrogen_bonds_accepted": 0, "angle_from_the_leaving_atom": 112}, {"atoms": "Si2–O4", "group": "O(Si)", "length_ang": 1.619, "bond_order": 0.72, "charge": -1.02, "hydrogen_bonds_accepted": 0, "angle_from_the_leaving_atom": 111}], "highest_filled_eV": -11.099, "lowest_empty_eV": 0.637, "imaginary_modes_counted_as_real_per_cm": ["16i"]}, "etchant_with_its_waters": {"molecules": "HF", "highest_filled_eV": -14.328}}, "mechanism": "associative: the centre takes a new group, and the bond breaks afterwards", "lowest_path_found": [{"point": "the reactants' complex", "molecules": "Si₃H₈O₄ + HF", "free_energy_at_25_C_kJ_per_mol": {"ωB97M-V": 10.4, "PBE0-D3(BJ)": 6.8, "r²SCAN-D4": 6.2, "LC-ωPBE-D3(BJ)": 9.4, "CCSD(T)": 11.7, "ωB97M-V in C-PCM": 9.6}, "energy_without_thermal_terms_by_ωB97M-V_kJ_per_mol": -28.2, "centre": "Si2", "centre's_charge": 1.97, "centre's_neighbours": [{"atoms": "Si2–O6", "group": "O(Si), which leaves", "length_ang": 1.61, "bond_order": 0.74, "charge": -1.02, "hydrogen_bonds_accepted": 0}, {"atoms": "Si2–O1", "group": "OH", "length_ang": 1.653, "bond_order": 0.69, "charge": -0.85, "hydrogen_bonds_accepted": 1, "angle_from_the_leaving_atom": 104}, {"atoms": "Si2–O3", "group": "OH", "length_ang": 1.627, "bond_order": 0.77, "charge": -0.9, "hydrogen_bonds_accepted": 0, "angle_from_the_leaving_atom": 112}, {"atoms": "Si2–O4", "group": "O(Si)", "length_ang": 1.611, "bond_order": 0.74, "charge": -1.02, "hydrogen_bonds_accepted": 0, "angle_from_the_leaving_atom": 112}]}, {"point": "saddle 1", "what": "Between the two ends of its descents, Si2–F8 forms and H17 moves from F8 to O3.", "unstable_mode_per_cm": "320i", "that_mode_mostly_changes": ["F8–H17"], "free_energy_at_25_C_kJ_per_mol": {"ωB97M-V": 98.6, "PBE0-D3(BJ)": 102.6, "r²SCAN-D4": 93.0, "LC-ωPBE-D3(BJ)": 101.9, "CCSD(T)": 110.8, "ωB97M-V in C-PCM": 104.7}, "energy_without_thermal_terms_by_ωB97M-V_kJ_per_mol": 50.1, "centre": "Si2", "centre's_charge": 1.95, "centre's_neighbours": [{"atoms": "Si2–O6", "group": "O(Si), which leaves", "length_ang": 1.629, "bond_order": 0.71, "charge": -1.02, "hydrogen_bonds_accepted": 0}, {"atoms": "Si2–O1", "group": "OH", "length_ang": 1.626, "bond_order": 0.79, "charge": -0.89, "hydrogen_bonds_accepted": 0, "angle_from_the_leaving_atom": 102}, {"atoms": "Si2–O3", "group": "OH₂", "length_ang": 1.759, "bond_order": 0.5, "charge": -0.69, "hydrogen_bonds_accepted": 0, "angle_from_the_leaving_atom": 98}, {"atoms": "Si2–O4", "group": "O(Si)", "length_ang": 1.613, "bond_order": 0.76, "charge": -1.01, "hydrogen_bonds_accepted": 0, "angle_from_the_leaving_atom": 105}, {"atoms": "Si2–F8", "group": "F", "length_ang": 2.239, "bond_order": 0.2, "charge": -0.7, "hydrogen_bonds_accepted": 0, "angle_from_the_leaving_atom": 166}], "other_changing_bonds": [{"atoms": "O3–H17", "length_ang": 1.027, "bond_order": 0.63}, {"atoms": "F8–H17", "length_ang": 1.51, "bond_order": 0.16}]}, {"point": "intermediate 1", "what": "an adduct", "molecules": "Si₃H₉O₄F", "free_energy_at_25_C_kJ_per_mol": {"ωB97M-V": 8.7, "PBE0-D3(BJ)": 15.0, "r²SCAN-D4": 5.6, "LC-ωPBE-D3(BJ)": 14.1, "CCSD(T)": 14.6, "ωB97M-V in C-PCM": 13.6}, "energy_without_thermal_terms_by_ωB97M-V_kJ_per_mol": -42.0, "centre": "Si2", "centre's_charge": 1.94, "centre's_neighbours": [{"atoms": "Si2–O6", "group": "O(Si), which leaves", "length_ang": 1.637, "bond_order": 0.7, "charge": -1.02, "hydrogen_bonds_accepted": 0}, {"atoms": "Si2–O1", "group": "OH", "length_ang": 1.648, "bond_order": 0.75, "charge": -0.91, "hydrogen_bonds_accepted": 0, "angle_from_the_leaving_atom": 121}, {"atoms": "Si2–O3", "group": "OH₂", "length_ang": 2.058, "bond_order": 0.29, "charge": -0.68, "hydrogen_bonds_accepted": 0, "angle_from_the_leaving_atom": 83}, {"atoms": "Si2–O4", "group": "O(Si)", "length_ang": 1.639, "bond_order": 0.7, "charge": -1.02, "hydrogen_bonds_accepted": 0, "angle_from_the_leaving_atom": 117}, {"atoms": "Si2–F8", "group": "F", "length_ang": 1.682, "bond_order": 0.53, "charge": -0.62, "hydrogen_bonds_accepted": 0, "angle_from_the_leaving_atom": 97}]}, {"point": "saddle 2", "what": "Between the two ends of its descents, Si2–O6 breaks and H9 moves from O1 to O6.", "unstable_mode_per_cm": "1339i", "that_mode_mostly_changes": ["O6–H9", "O1–H9"], "free_energy_at_25_C_kJ_per_mol": {"ωB97M-V": 97.1, "PBE0-D3(BJ)": 95.0, "r²SCAN-D4": 85.6, "LC-ωPBE-D3(BJ)": 97.1, "CCSD(T)": 107.2, "ωB97M-V in C-PCM": 99.3}, "energy_without_thermal_terms_by_ωB97M-V_kJ_per_mol": 54.8, "centre": "Si2", "centre's_charge": 1.96, "centre's_neighbours": [{"atoms": "Si2–O6", "group": "O(Si), which leaves", "length_ang": 1.9, "bond_order": 0.4, "charge": -0.96, "hydrogen_bonds_accepted": 0}, {"atoms": "Si2–O1", "group": "OH₂", "length_ang": 1.753, "bond_order": 0.54, "charge": -0.78, "hydrogen_bonds_accepted": 0, "angle_from_the_leaving_atom": 73}, {"atoms": "Si2–O3", "group": "OH", "length_ang": 1.643, "bond_order": 0.76, "charge": -0.9, "hydrogen_bonds_accepted": 0, "angle_from_the_leaving_atom": 92}, {"atoms": "Si2–O4", "group": "O(Si)", "length_ang": 1.634, "bond_order": 0.7, "charge": -1.02, "hydrogen_bonds_accepted": 0, "angle_from_the_leaving_atom": 91}, {"atoms": "Si2–F8", "group": "F", "length_ang": 1.661, "bond_order": 0.55, "charge": -0.62, "hydrogen_bonds_accepted": 0, "angle_from_the_leaving_atom": 165}], "other_changing_bonds": [{"atoms": "O1–H9", "length_ang": 1.186, "bond_order": 0.42}, {"atoms": "O6–H9", "length_ang": 1.256, "bond_order": 0.36}]}, {"point": "the products' complex", "molecules": "Si₂H₅O₃F + SiH₄O", "free_energy_at_25_C_kJ_per_mol": {"ωB97M-V": -3.3, "PBE0-D3(BJ)": -4.3, "r²SCAN-D4": -8.5, "LC-ωPBE-D3(BJ)": -1.3, "CCSD(T)": -0.8, "ωB97M-V in C-PCM": -0.9}, "energy_without_thermal_terms_by_ωB97M-V_kJ_per_mol": -45.5, "centre": "Si2", "centre's_charge": 2.01, "centre's_neighbours": [{"atoms": "Si2–O6", "group": "OH(Si), which leaves", "length_ang": 3.589, "bond_order": 0, "charge": -0.88, "hydrogen_bonds_accepted": 1}, {"atoms": "Si2–O1", "group": "OH", "length_ang": 1.613, "bond_order": 0.8, "charge": -0.93, "hydrogen_bonds_accepted": 0}, {"atoms": "Si2–O3", "group": "OH", "length_ang": 1.623, "bond_order": 0.77, "charge": -0.91, "hydrogen_bonds_accepted": 0}, {"atoms": "Si2–O4", "group": "O(Si)", "length_ang": 1.612, "bond_order": 0.74, "charge": -1.02, "hydrogen_bonds_accepted": 0}, {"atoms": "Si2–F8", "group": "F", "length_ang": 1.611, "bond_order": 0.62, "charge": -0.59, "hydrogen_bonds_accepted": 0}]}], "barrier": {"at_25_C_kJ_per_mol": {"ωB97M-V": 98.6, "PBE0-D3(BJ)": 102.6, "r²SCAN-D4": 93.0, "LC-ωPBE-D3(BJ)": 101.9, "CCSD(T)": 110.8, "ωB97M-V in C-PCM": 104.7}, "range_over_the_methods_kJ_per_mol": 17.8, "that_range_as_percent_of_ωB97M-V's_barrier": 18, "by_ωB97M-V_it_runs": "from the separate reactants to saddle 1", "its_parts_by_ωB97M-V_kJ_per_mol": {"energy_in_a_vacuum": 63.6, "the_continuum": -13.6, "zero_point_energy": 11.7, "thermal_enthalpy": -5.4, "minus_T_times_entropy": 42.3}, "the_same_rise_by_the_structures'_B3LYP-D4_kJ_per_mol": 108.1}, "rates": [{"celsius": 25, "barrier_by_ωB97M-V_kJ_per_mol": 98.6, "log10_of_the_rate_per_second_with_1_mol_per_L_of_etchant": {"ωB97M-V": -4.5, "PBE0-D3(BJ)": -5.2, "r²SCAN-D4": -3.5, "LC-ωPBE-D3(BJ)": -5.1, "CCSD(T)": -6.6, "ωB97M-V in C-PCM": -5.5}, "log10_of_the_dilute_rate_constant_from_the_separate_reactants_by_ωB97M-V_L_per_mol_s": -4.5}, {"celsius": 80, "barrier_by_ωB97M-V_kJ_per_mol": 106.1, "log10_of_the_rate_per_second_with_1_mol_per_L_of_etchant": {"ωB97M-V": -2.8, "PBE0-D3(BJ)": -3.4, "r²SCAN-D4": -2.0, "LC-ωPBE-D3(BJ)": -3.3, "CCSD(T)": -4.6, "ωB97M-V in C-PCM": -3.7}}], "another_path": {"mechanism": "associative: the centre takes a new group, and the bond breaks afterwards", "points": ["the reactants' complex", "saddle 1", "intermediate 1", {"point": "saddle 3", "what": "Between the two ends of its descents, H10 moves from O3 to O6.", "unstable_mode_per_cm": "1364i", "that_mode_mostly_changes": ["O6–H10", "O3–H10"], "free_energy_at_25_C_kJ_per_mol": {"ωB97M-V": 98.4, "PBE0-D3(BJ)": 96.8, "r²SCAN-D4": 87.3, "LC-ωPBE-D3(BJ)": 98.6, "CCSD(T)": 109.0, "ωB97M-V in C-PCM": 100.7}, "energy_without_thermal_terms_by_ωB97M-V_kJ_per_mol": 56.7, "centre": "Si2", "centre's_charge": 1.95, "centre's_neighbours": [{"atoms": "Si2–O6", "group": "O(Si), which leaves", "length_ang": 1.862, "bond_order": 0.41, "charge": -0.95, "hydrogen_bonds_accepted": 0}, {"atoms": "Si2–O1", "group": "OH", "length_ang": 1.647, "bond_order": 0.75, "charge": -0.9, "hydrogen_bonds_accepted": 0, "angle_from_the_leaving_atom": 90}, {"atoms": "Si2–O3", "group": "OH₂", "length_ang": 1.756, "bond_order": 0.54, "charge": -0.78, "hydrogen_bonds_accepted": 0, "angle_from_the_leaving_atom": 74}, {"atoms": "Si2–O4", "group": "O(Si)", "length_ang": 1.637, "bond_order": 0.7, "charge": -1.02, "hydrogen_bonds_accepted": 0, "angle_from_the_leaving_atom": 92}, {"atoms": "Si2–F8", "group": "F", "length_ang": 1.674, "bond_order": 0.54, "charge": -0.62, "hydrogen_bonds_accepted": 0, "angle_from_the_leaving_atom": 165}], "other_changing_bonds": [{"atoms": "O3–H10", "length_ang": 1.197, "bond_order": 0.41}, {"atoms": "O6–H10", "length_ang": 1.245, "bond_order": 0.37}]}, {"point": "intermediate 2", "what": "an adduct", "molecules": "Si₃H₉O₄F", "free_energy_at_25_C_kJ_per_mol": {"ωB97M-V": 26.2, "PBE0-D3(BJ)": 32.8, "r²SCAN-D4": 25.6, "LC-ωPBE-D3(BJ)": 30.4, "CCSD(T)": 33.5, "ωB97M-V in C-PCM": 30.2}, "energy_without_thermal_terms_by_ωB97M-V_kJ_per_mol": -24.6, "centre": "Si2", "centre's_charge": 1.94, "centre's_neighbours": [{"atoms": "Si2–O6", "group": "OH(Si), which leaves", "length_ang": 1.996, "bond_order": 0.31, "charge": -0.81, "hydrogen_bonds_accepted": 0}, {"atoms": "Si2–O1", "group": "OH", "length_ang": 1.652, "bond_order": 0.73, "charge": -0.91, "hydrogen_bonds_accepted": 0, "angle_from_the_leaving_atom": 85}, {"atoms": "Si2–O3", "group": "OH", "length_ang": 1.652, "bond_order": 0.74, "charge": -0.91, "hydrogen_bonds_accepted": 0, "angle_from_the_leaving_atom": 85}, {"atoms": "Si2–O4", "group": "O(Si)", "length_ang": 1.647, "bond_order": 0.67, "charge": -1.02, "hydrogen_bonds_accepted": 0, "angle_from_the_leaving_atom": 82}, {"atoms": "Si2–F8", "group": "F", "length_ang": 1.682, "bond_order": 0.54, "charge": -0.62, "hydrogen_bonds_accepted": 0, "angle_from_the_leaving_atom": 178}], "imaginary_modes_counted_as_real_per_cm": ["21i"]}, {"point": "saddle 4", "what": "Between the two ends of its descents, Si2–O6 breaks.", "unstable_mode_per_cm": "143i", "that_mode_mostly_changes": ["Si2–O6"], "free_energy_at_25_C_kJ_per_mol": {"ωB97M-V": 24.3, "PBE0-D3(BJ)": 31.2, "r²SCAN-D4": 23.6, "LC-ωPBE-D3(BJ)": 30.3, "CCSD(T)": 31.4, "ωB97M-V in C-PCM": 27.5}, "energy_without_thermal_terms_by_ωB97M-V_kJ_per_mol": -20.6, "note": "By ωB97M-V, with the thermal terms, it lies under a neighbouring minimum, and so is no barrier from that side.", "centre": "Si2", "centre's_charge": 1.97, "centre's_neighbours": [{"atoms": "Si2–O6", "group": "OH(Si), which leaves", "length_ang": 2.283, "bond_order": 0.19, "charge": -0.85, "hydrogen_bonds_accepted": 0}, {"atoms": "Si2–O1", "group": "OH", "length_ang": 1.639, "bond_order": 0.75, "charge": -0.91, "hydrogen_bonds_accepted": 0, "angle_from_the_leaving_atom": 80}, {"atoms": "Si2–O3", "group": "OH", "length_ang": 1.64, "bond_order": 0.75, "charge": -0.91, "hydrogen_bonds_accepted": 0, "angle_from_the_leaving_atom": 80}, {"atoms": "Si2–O4", "group": "O(Si)", "length_ang": 1.628, "bond_order": 0.7, "charge": -1.01, "hydrogen_bonds_accepted": 0, "angle_from_the_leaving_atom": 79}, {"atoms": "Si2–F8", "group": "F", "length_ang": 1.652, "bond_order": 0.57, "charge": -0.61, "hydrogen_bonds_accepted": 0, "angle_from_the_leaving_atom": 179}]}, "the products' complex"], "barrier_at_25_C_kJ_per_mol": {"ωB97M-V": 98.6, "PBE0-D3(BJ)": 102.6, "r²SCAN-D4": 93.0, "LC-ωPBE-D3(BJ)": 101.9, "CCSD(T)": 110.8, "ωB97M-V in C-PCM": 104.7}}, "net_reaction": {"about": "That bond's reaction with the neutral reagent, between separate molecules in the continuum with no explicit water, each at 1 mol/L but for water, which is pure. Against eight measured equilibria, ωB97M-V's net reactions are 28 kJ/mol (109%) too favourable for the four in which HF replaces a borate's OH, and 6 (47%) off on average for the rest. Against the NBS tables (Wagman et al., J. Phys. Chem. Ref. Data 11, Suppl. 2, 1982), ωB97M-V in SMD hydrates a lone HF 14 kJ/mol (43%) too weakly, and a water 4 kJ/mol (16%) too strongly, which by itself makes the side with HF too high.", "smiles": "F + O[Si](O)(O[SiH3])O[SiH3] >> O[SiH3] + O[Si](O)(F)O[SiH3]", "free_energy_at_25_C_kJ_per_mol": {"ωB97M-V": -26.8, "PBE0-D3(BJ)": -24.6, "r²SCAN-D4": -29.7, "LC-ωPBE-D3(BJ)": -23.0, "CCSD(T)": -25.6, "ωB97M-V in C-PCM": -24.1}, "energy_without_thermal_terms_by_ωB97M-V_kJ_per_mol": -21.8}, "other_saddles_or_held_points": {"about": "These are the structures' own B3LYP-D4 energies, with no thermal terms, above the reactants' complex. None is on the paths above.", "list": [{"between": ["the reactants' complex", "intermediate 2"], "is_a_saddle": true, "energy_kJ_per_mol": 107.3, "changing_bonds_ang": ["Si–F 2.17", "O–H 1.05", "F–H 1.42"]}]}, "starts_in_the_search": 13084, "series": ["Si–OSiH₃, with OH or OSiH₃ on the centre, in which what changes is the number of OSiH₃ groups on the centre", "Si(OSiH₃)–OSiH₃, with OH or F on the centre, in which what changes is the number of F groups on the centre", "Si(OSiH₃)(OH)₂–OSiH₃ with each etchant"], "structures_ang": {"the separate cluster": ["O -2.441 0.734 0.450", "Si -0.810 0.674 0.385", "O -0.113 2.071 0.872", "O -0.294 0.429 -1.129", "Si 0.935 0.482 -2.228", "O -0.396 -0.566 1.340", "Si 0.429 -1.984 1.510", "H -2.897 1.464 0.005", "H -0.295 2.407 1.763", "H 0.892 1.777 -2.947", "H 2.237 0.339 -1.533", "H 0.745 -0.633 -3.183", "H 1.373 -1.848 2.644", "H 1.174 -2.278 0.263", "H -0.540 -3.069 1.789"], "the reactants' complex": ["O 0.623 -1.856 -0.392", "Si 0.983 -0.242 -0.392", "O 2.361 0.055 -1.203", "O 1.233 0.283 1.110", "Si 0.753 1.181 2.411", "O -0.296 0.456 -1.078", "Si -1.891 0.877 -1.144", "F -1.555 -2.856 -1.148", "H 1.258 -2.503 -0.047", "H 2.443 -0.235 -2.125", "H -0.512 1.879 2.081", "H 0.549 0.272 3.561", "H 1.814 2.165 2.721", "H -1.985 2.354 -1.132", "H -2.604 0.314 0.026", "H -2.467 0.342 -2.398", "H -0.706 -2.486 -0.851"], "saddle 1": ["O -1.870 -0.612 1.173", "Si -0.720 -0.009 0.194", "O -1.257 0.479 -1.408", "O 0.750 -0.669 0.113", "Si 1.468 -2.061 -0.444", "O -0.487 1.477 0.819", "Si 0.719 2.558 1.133", "F -1.313 -1.763 -1.066", "H -2.215 -1.471 0.882", "H -1.884 1.211 -1.567", "H 2.877 -1.974 0.007", "H 1.436 -2.117 -1.921", "H 0.842 -3.260 0.153", "H 1.597 2.037 2.208", "H 1.523 2.795 -0.090", "H 0.082 3.820 1.569", "H -1.547 -0.441 -1.757"], "intermediate 1": ["O 2.183 -0.888 0.440", "Si 0.692 -0.288 0.073", "O 1.704 0.357 -1.598", "O 0.381 1.294 0.365", "Si -0.466 2.180 1.471", "O -0.263 -1.031 -1.029", "Si -1.644 -1.935 -1.027", "F -0.086 -0.892 1.437", "H 2.231 -1.339 1.297", "H 1.139 0.803 -2.253", "H -0.366 3.599 1.061", "H 0.114 2.013 2.826", "H -1.889 1.764 1.489", "H -1.415 -3.230 -0.343", "H -2.007 -2.178 -2.442", "H -2.741 -1.204 -0.350", "H 2.433 0.975 -1.418"], "saddle 2": ["O -0.054 1.029 -1.947", "Si 0.740 0.699 -0.420", "O 1.311 1.914 0.528", "O 0.552 -0.804 0.194", "Si 1.366 -2.237 0.298", "O -1.068 1.127 -0.019", "Si -2.199 0.314 0.891", "F 2.201 0.445 -1.167", "H -0.986 1.290 -1.261", "H 0.649 2.366 1.072", "H 2.660 -2.044 0.995", "H 0.513 -3.165 1.073", "H 1.609 -2.788 -1.056", "H -1.654 0.100 2.250", "H -3.409 1.167 0.960", "H -2.551 -0.985 0.271", "H 0.321 1.573 -2.661"], "the products' complex": ["O 1.309 1.697 0.120", "Si 1.457 0.408 1.078", "O 3.047 0.114 1.212", "O 0.587 -0.850 0.567", "Si 0.386 -2.156 -0.425", "O -1.034 1.635 -1.197", "Si -2.354 0.945 -0.437", "F 0.881 0.745 2.544", "H 0.481 1.763 -0.421", "H 3.371 -0.540 1.850", "H 0.089 -1.686 -1.797", "H -0.746 -2.950 0.101", "H 1.626 -2.966 -0.425", "H -3.603 1.626 -0.853", "H -2.447 -0.499 -0.759", "H -2.098 1.145 1.004", "H -0.950 1.569 -2.162"], "saddle 3": ["O -1.854 -0.538 1.214", "Si -0.928 -0.366 -0.138", "O -1.496 0.545 -1.527", "O 0.676 -0.681 -0.062", "Si 1.722 -1.924 -0.359", "O -0.659 1.431 0.270", "Si 0.634 2.248 0.927", "F -1.380 -1.811 -0.851", "H -2.281 -1.403 1.310", "H -1.224 1.485 -0.838", "H 3.069 -1.463 0.045", "H 1.720 -2.262 -1.802", "H 1.342 -3.119 0.432", "H 1.026 1.575 2.185", "H 1.777 2.277 -0.015", "H 0.188 3.632 1.204", "H -2.332 0.375 -1.995"], "intermediate 2": ["O -2.064 -0.465 1.014", "Si -1.090 -0.372 -0.318", "O -1.653 0.374 -1.681", "O 0.536 -0.530 -0.110", "Si 1.692 -1.701 -0.251", "O -0.704 1.483 0.312", "Si 0.834 2.033 0.803", "F -1.351 -1.946 -0.849", "H -2.533 -1.308 1.105", "H -1.451 2.105 0.348", "H 2.977 -1.081 0.145", "H 1.776 -2.180 -1.651", "H 1.387 -2.839 0.648", "H 1.305 1.235 1.949", "H 1.769 1.992 -0.335", "H 0.586 3.433 1.215", "H -2.015 -0.233 -2.344"], "saddle 4": ["O 0.331 -1.122 2.077", "Si 1.011 -0.464 0.738", "O 1.841 -1.458 -0.268", "O 0.198 0.760 0.039", "Si 0.260 2.389 -0.232", "O -0.737 -1.574 -0.226", "Si -1.937 -0.800 -1.109", "F 2.262 0.366 1.425", "H 0.807 -0.953 2.905", "H 2.807 -1.392 -0.206", "H 0.267 3.117 1.058", "H -0.946 2.746 -1.011", "H 1.481 2.726 -1.002", "H -2.647 0.171 -0.250", "H -1.339 -0.123 -2.278", "H -2.875 -1.855 -1.560", "H -0.784 -2.534 -0.101"]}, "run_times": ["search by a learned potential (OrbMol-v2) plus a model of solvation, 3 runs (11 to 17 atoms): 97 to 1,351 s each on 16 vCPUs (AMD EPYC).", "convergence of saddles, with the descents to their ends, by B3LYP-D4 in C-PCM water, in PySCF, 5 runs (17 atoms): 255 to 408 s each on 8 vCPUs (AMD EPYC).", "relaxation of the lowest candidates by B3LYP-D4 in C-PCM water, in PySCF, 4 runs (17 atoms): 45 to 194 s each on 8 vCPUs (AMD EPYC).", "vibrations by B3LYP-D4 in C-PCM water, in PySCF, 9 runs (15 to 17 atoms): 145 to 271 s each on 16 vCPUs (AMD EPYC, Intel Xeon).", "def2-TZVPD single points in PySCF, in four functionals in SMD water, and in ωB97M-V also in C-PCM and a vacuum, 13 runs (2 to 17 atoms): 11 to 384 s each on 4 vCPUs (AMD EPYC, Intel Xeon).", "relaxation of the lowest candidates by B3LYP-D4 in C-PCM water, in PySCF, 4 runs (2 to 15 atoms): 12 to 315 s each on 4 vCPUs (AMD EPYC, Intel Xeon).", "search by a learned potential (OrbMol-v2) plus a model of solvation, 2 runs (2 to 6 atoms): 11 to 18 s each on 4 vCPUs (AMD EPYC).", "vibrations by B3LYP-D4 in C-PCM water, in PySCF, 3 runs (2 to 11 atoms): 7 to 245 s each on 4 vCPUs (AMD EPYC)."]}